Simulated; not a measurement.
{"formula": "HoCoO3", "space_group": "Pnma", "property": "relaxed structure and ground state", "method": {"name": "rVV10", "program": "VASP 6.6.1", "in_general": "The crystal is relaxed with density functional theory in VASP, a plane-wave PAW code, using rVV10, a nonlocal van der Waals functional, with spin. DFT starts from a learned potential's guess (PET-MAD or PET-OMat) where that lies near the starting structure, and from the starting structure too where the guess goes far. A few collinear magnetic orders are tried wherever a moment survives, and the relaxation keeps the starting symmetry unless such an order lowers it. All this is at 0 K, for perfectly ordered crystals, without zero-point energy, spin–orbit coupling or a Hubbard U. VASP gives the energies, forces and stresses, and our own optimiser moves the atoms and the cell, with the stress corrected for the finite cutoff.", "caveats": ["Holding 4f in the core can leave false steps in formation energy against La and Lu, which keep it in the valence. We haven't measured them in rVV10. A frozen 4f shell overstates the lanthanides' contraction. In our r²SCAN tests against measured cells, insulators' volumes were typically 2% too large with Pr or Nd and 1 to 2% too small with Dy to Tm, against 0.5% too large with Y, La or Lu.", "Our PAW files hold the 4f electrons of Ho in the core, as those of a trivalent ion, so its 4f moments and levels are left out unless a method treats that shell by name."]}, "notes": ["Ho is calculated as trivalent, with its 4f electrons held in the core, so their moment and levels are left out.", "Holding 4f in the core can leave false steps in formation energy against La and Lu, which keep it in the valence. We haven't measured them in rVV10. A frozen 4f shell overstates the lanthanides' contraction. In our r²SCAN tests against measured cells, insulators' volumes were typically 2% too large with Pr or Nd and 1 to 2% too small with Dy to Tm, against 0.5% too large with Y, La or Lu."], "values": {"volume_Å3_per_atom": 10.59, "density_g_per_cm3": 8.52, "formation_energy_eV_per_atom": -2.532, "band_gap_eV": 0.44, "least_direct_gap_eV": 0.44, "magnetic_order_without_4f_moments": "none"}, "structure": {"cell": {"a": 5.535, "b": 7.418, "c": 5.16}, "sites": [["Ho", "4c", 0.0763, 0.25, 0.4786], ["Co", "4a", 0, 0, 0], ["O", "4c", 0.4691, 0.25, 0.6053], ["O", "8d", 0.1971, 0.5517, 0.689]], "relaxed_in": "rVV10", "starting_structure": "a measured one from the Crystallography Open Database", "before_relaxation": {"space_group": "Pnma", "cell": {"a": 5.416, "b": 7.375, "c": 5.144}, "sites": [["Ho", "4c", 0.068, 0.25, 0.482], ["Co", "4a", 0, 0, 0], ["O", "4c", 0.4747, 0.25, 0.5957], ["O", "8d", 0.1999, 0.5485, 0.6952]]}}, "measured": ["Measured at an unlisted temperature: a = 5.416 Å, b = 7.375 Å and c = 5.144 Å (Alonso et al., Journal of Materials Chemistry 16, 1555, 2006; COD 7221402). The relaxed volume is 3.1% larger. In the measured cell, the relaxed fractional coordinates put every atom within 0.06 Å of its measured place."], "notes_on_the_results": {"notes": ["Relaxed HoCoO₃: space group Pnma, 20 atoms in the primitive cell, 10.59 Å³ per atom, 8.52 g/cm³", "Neighbours: Ho has 8 O at 2.23 to 2.58 Å [1 more O at 3.07 Å]. Co has 6 O (2 at 1.94 and 4 at 1.98 Å) [CoO₆ octahedron]. O1 has 2 Co at 1.94 Å (146° apart) and 2 Ho at 2.23 and 2.27 Å. O2 has 2 Co at 1.98 Å (146° apart) and 3 Ho (1 at 2.28, 1 at 2.44 and 1 at 2.58 Å). The shortest Ho–Co distance is 2.99 Å, Ho–Ho 3.64 Å and Co–Co 3.71 Å.", "Formation energy: −2.532 eV per atom, from hcp Ho (space group P6_3/mmc), ferromagnetic hcp Co (space group P6_3/mmc) and O₂ molecules.", "Magnetism: no moments. No lower state came from starting with parallel or opposed spins. Ho's 4f moment is left out, since its 4f electrons are held in the core.", "Band gap (rVV10): 0.44 eV, direct, at Γ."]}, "run_times": {"this_calculation": ["VASP, rVV10 single point, 11 runs: from 55 s (20 atoms, 54 k-points, light settings) to 55 min (40 atoms, 32 k-points, spin-polarised, light settings) on 32 vCPUs, summing to 1.8 h.", "The learned potential PET-OMat, finite-difference Hessian to precondition DFT's relaxation, 6 runs: from 8 s (20 atoms) to 13 s (40 atoms) on 4 vCPUs, summing to 66 s.", "VASP, rVV10 relaxation, 6 runs: from 5.5 min (20 atoms, 54 k-points, 4 steps) to 5.2 h (40 atoms, 48 k-points, spin-polarised, 14 steps) on 32 vCPUs, summing to 12 h.", "VASP, rVV10 single point with band energies (20 atoms, 96 k-points, bands at 139 k-points): 8.6 min on 32 vCPUs (AMD EPYC).", "Together these used 460 vCPU-hours."]}}